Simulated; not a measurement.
{"film": "amorphous In–Ga–Zn oxide (In:Ga:Zn = 2:2:1)", "defect": "one added H", "series": "Added H atoms in amorphous In–Ga–Zn oxide (In:Ga:Zn = 2:2:1), from site to site", "method": "Plane-wave PAW DFT in our DFT code, at the one k-point (¼, ¼, ¼) and at the film's own fixed lattice. r²SCAN found the structures, with the middle of a smooth cutoff at 330 eV in the searches and then at 540 eV. HSE06, DD-PBE0 and HISS are single points at those structures, at 510 eV. DD-PBE0 has 1/ε∞ = 0.278 of exact exchange, by the film's calculated ε∞, and HISS is a double range-separated hybrid. An even number of electrons was relaxed without spin, and then tested for a lower magnetic state in r²SCAN, but in the hybrids only at saddles with a narrow gap. \"HSE06, relaxed\" is no single point, but has each structure converged again in HSE06. At each charge DFT relaxed starting structures about the site, and for a full shell that stayed there a learned potential proposed more. The lowest form at the site was taken, which needn't be the lowest in the cell. Where hops were searched, it then settled, step by step, into any lower minimum that it reaches with its electrons kept, either over less than 0.2 eV or, if that minimum is no hop away, by a way no higher than its lowest hop. Values are for the settled form unless they say otherwise. H was searched throughout one sphere, of radius 3.5 Å about an O, so its forms lie at different places. At +1 it's a hydroxyl. At −1 it was searched as H⁻ on metal, and separately as a hydroxyl beside two electrons that metals trap within 4.2 Å of the H, and a level takes the lower of those in each method unless it says otherwise. That second search mostly began by drawing two metals together as the O between them made way. It had no learned potential, hops or settling, so how fast its form arises is unknown, and charge 0 wasn't started from it. A hop moves an O or H by over 1.5 Å to another site, or changes what an H is bonded to. It keeps any trapped electrons at every minimum and saddle on its way, and in r²SCAN has a barrier back of at least 0.15 eV. Its barrier is r²SCAN's highest saddle over the start, with no zero-point energy or correction for images. Where it has several, those within 0.1 eV of that one were tested too, and some lower ones, as where its prefactor is large. Its rate adds the waiting time over any of them that lengthens the wait by a quarter or more in some method. An untested one may still be the slowest. A rate is along that one way, and counts no time in any minimum but the start. A hop's end may fall further. A single hop may be undone, so these aren't the activation energies of diffusion. Climbing-image nudged elastic bands (NEBs) ran towards the likeliest neighbouring minima. A saddle was sought at each hump, and any that converged was relaxed down both sides, until saddles, or NEBs with no hump, joined the two ends, or a few rounds had run. The lowest hops found are given, with each sort of end in turn. Rates are from harmonic transition-state theory with quantum modes and no thermal expansion, times Skodje and Truhlar's tunnelling factor for a parabolic barrier. A prefactor is one saddle's rate divided by exp(−barrier/kT), so it includes the zero-point energy, which the barrier leaves out. Every method's rate has r²SCAN's prefactor, in which any other mode within 15 cm⁻¹ of zero counts as 15. The modes are the whole cell's, at the lower cutoff. Structures and charges are r²SCAN's. In, Ga and Zn count as bonded to O within 2.65, 2.35 and 2.5 Å, and to H within 2.45, 2.2 and 2.25. A bond to O is broken or made if it passes that by 0.15 Å on both sides. Coordinates are in Å from the O, the vacant site, the H or the middle of two H.", "film's_making": "The film is modelled by 8 cubic, periodic and stoichiometric cells of 168 atoms, with no surface and no hydrogen of their own. A learned potential cooled each from a melt, at 10 K/ps from 1,900 to 700 K, at no pressure. r²SCAN relaxed the cells to zero pressure, though a cube keeps a shear stress of about 1 GPa, and aged them: it put a vacancy (neutral, and +2) or a proton at each O, or a hydride beside each metal atom, relaxed, undid that and relaxed again, and kept any form that was over 0.04 eV lower with no O–O or metal–metal bond. A wider search can still find lower ones. A sputtered or ALD film isn't made so, and its structure may differ.", "known_errors": "At 34 sites r²SCAN's search was repeated with twice the effort and another seed. Of their 50 lowest barriers, 37 stayed within 0.05 eV. The rest moved by a median of 24%, and three several-fold, mostly as the defect began in another form. At the full cutoff and with opposite finite differences, 12 hops' r²SCAN prefactors moved by 0.08 of a decade (root mean square; 20%), but the harmonic approximation itself wasn't tested. Converged again in cells eight times as large, in r²SCAN at the lower cutoff, 61 barriers moved by 0.10 eV (root mean square; 12% of their mean), and most where the defect rearranges the film widely. Nine more had saddles whose filled level lay over r²SCAN's conduction edge or within 0.3 eV of it, and at least four of those ionised. Even with their electrons kept at the defect, the nine fell by 25% on average (17% in HSE06 at those structures), and two by over 75%. At the same structures, 31 r²SCAN barriers differed in VASP by 0.05 eV (root mean square; 6%). Against the RPA at the same structures, 36 barriers of defects with H were on average 12% lower in r²SCAN, and 7 to 8% in HSE06 and DD-PBE0, while HISS's scattered by 12%. For 24 of bare vacancies, the root mean square difference was 5% in HSE06 and DD-PBE0, 10% in r²SCAN and 14% in HISS. ", "lab_check": "We found no measurement of single hops in a film, or of H⁻'s, so only H⁺'s long-range diffusion was tested. For H⁺ in crystalline In₂O₃, HSE06's diffusivity at 450 °C was 6 times the measured one, within our bar of 30 times, but its activation energy was 44% (0.21 eV) too high, which misses our bar of 25%. In amorphous InGaZnO₄, HSE06's diffusivity (a geometric mean of eight cells) was off from four measured ones by a factor of 12 (from the logarithms' root mean square), within the bar of 30, being about 12 times too low at 100 °C and 19 times too high at 400. Its activation energy was 54% (0.44 eV) over the slope through those four, which misses the bar of 25%, and the other methods' were 46 to 68% over. The search was widened after the first comparison, in which HSE06 had a factor of 14 and 61%. The four are from one study, by way of a later paper's figure, of films rich in H whose ratio we took to be 1:1:1, and don't lie on one line: deuterium's slope up to 200 °C is 0.89 eV, and H's from 300 °C is 1.29. In crystalline ZnO, where we set no bar as measured slopes disagree, HSE06's diffusivity at 300 °C was about 85 times two measured ones, which traps may lower. Models of films' anneals and transistors' drift that were built on like calculations have missed their tests against measurements.", "cell": {"atoms": "In28 Ga28 Zn14 O98", "side_Å": 12.82, "film's_density_g/cm³": 5.88}, "site": "cell 5, site 70, an O that was chosen at random, apart from its cell's others, but its defect then led to a lower form of the cell, in which it needn't be a typical one", "charges": [{"charge": "+1", "start": {"hydrogen_is": "a hydroxyl", "hydrogen": [{"nearest_O_Å": 0.988, "next_O_Å": 1.8, "between_those_O_Å": 2.76, "nearest_O's_metals": "Zn at 2.08 Å (4 O), Zn at 2.08 Å (5 O), In at 2.18 Å (5 O)", "Bader_charge_e": 0.61}]}, "search": "17 relaxations at neighbouring places, 14 NEBs and 19 saddles", "hops": [{"hop": "the proton moves to another O", "saddles_on_the_way": 2, "H_moves_Å": [2.41], "film's_change": {"furthest_move": "O by 0.75 Å", "move_over_0.5_Å": "1 O and 1 Zn", "bonds_broken": "1 In–O and 1 Zn–O", "bonds_made": "1 Zn–O"}, "saddle": {"its_unstable_mode_moves_most": "H", "hydrogen": [{"nearest_O_Å": 1.208, "next_O_Å": 1.3, "between_those_O_Å": 2.49, "nearest_O's_metals": "In at 2.15 Å (5 O), In at 2.15 Å (6 O), In at 2.50 Å (5 O)", "Bader_charge_e": 0.61}], "atoms_within_3.5_Å_of_the_moving_H_xyz": "H 0.00 0.00 0.00; O 1.03 0.49 0.39; O -0.99 -0.77 -0.36; In 1.97 0.21 -1.52; O 0.24 1.38 -2.13; In 1.05 -0.49 2.31; Zn -0.52 -2.57 0.55; O -0.96 -1.41 2.18; In -2.55 -0.51 1.10; Zn -1.44 -1.50 -2.15; O 1.35 -2.55 1.18; O -0.31 3.21 -0.07; Ga -1.00 2.63 -1.61; O -2.63 1.55 1.38; In 1.76 2.87 0.14; O 2.66 -1.77 -1.38", "imaginary_wavenumber_cm⁻¹": 1067}, "end": {"hydrogen_is": "a hydroxyl", "hydrogen": [{"nearest_O_Å": 0.987, "next_O_Å": 1.94, "between_those_O_Å": 2.73, "nearest_O's_metals": "In at 2.24 Å (6 O), In at 2.24 Å (5 O), In at 2.34 Å (6 O)", "Bader_charge_e": 0.61}]}, "end_over_the_start_eV": {"r²SCAN": 0.54, "HSE06": 0.49, "DD-PBE0": 0.49, "HISS": 0.48, "HSE06, relaxed": 0.5}, "barrier_eV": {"r²SCAN": 0.87, "HSE06": 0.86, "DD-PBE0": 0.88, "HISS": 1.01, "HSE06, relaxed": 0.87}, "barrier's_range_across_methods": {"eV": 0.15, "percent_of_their_mean": 17}, "repeats": [{"method": "Exact exchange with RPA correlation in our DFT code, on r²SCAN's orbitals, with a screening cutoff of 200 eV and at the same k-point and structures. The program warns of so coarse a mesh, but in one InGaZnO₄ cell a 2×2×2 one moved a level and two barriers by under 0.01 eV (about 1% of a barrier).", "barrier_eV": 0.89}, {"method": "r²SCAN in VASP 6.6.1, with its usual PAW potentials (In_d, Ga_d, Zn, O and H), at 600 eV and at the same k-point and structures. Where a filled level lies within 0.5 eV of the conduction edge, the lower of a singlet and a triplet is taken. A charged cell's PBEsol start warns of BRMIX, as it begins from neutral atoms.", "barrier_eV": 0.85}], "zero-point_change_eV": -0.14, "rates": {"100 °C": {"prefactor_THz": 6200.0, "log10_of_the_rate_per_second": {"r²SCAN": 4.0, "HSE06": 4.2, "DD-PBE0": 3.8, "HISS": 2.2, "HSE06, relaxed": 4.1}, "range_in_decades": 2.0, "H's_rate_over_D's": 5.3}, "250 °C": {"prefactor_THz": 1500.0, "log10_of_the_rate_per_second": {"r²SCAN": 6.8, "HSE06": 6.9, "DD-PBE0": 6.7, "HISS": 5.5, "HSE06, relaxed": 6.8}, "range_in_decades": 1.5, "H's_rate_over_D's": 3.1}, "400 °C": {"prefactor_THz": 750.0, "log10_of_the_rate_per_second": {"r²SCAN": 8.3, "HSE06": 8.5, "DD-PBE0": 8.3, "HISS": 7.3, "HSE06, relaxed": 8.4}, "range_in_decades": 1.1, "H's_rate_over_D's": 2.4}}}, {"hop": "the proton moves to another O", "saddles_on_the_way": 3, "H_moves_Å": [4.59], "film's_change": {"furthest_move": "O by 1.49 Å", "move_over_0.5_Å": "2 O", "bonds_broken": "1 Zn–O", "bonds_made": "1 Ga–O"}, "saddle": {"its_unstable_mode_moves_most": "H", "hydrogen": [{"nearest_O_Å": 1.221, "next_O_Å": 1.25, "between_those_O_Å": 2.47, "nearest_O's_metals": "Ga at 2.07 Å (6 O), In at 2.18 Å (6 O), In at 2.22 Å (6 O)", "Bader_charge_e": 0.59}], "atoms_within_3.5_Å_of_the_moving_H_xyz": "H 0.00 0.00 0.00; O -0.76 -0.82 0.49; O 0.85 0.78 -0.49; Zn 2.30 -0.31 0.36; In -0.52 -1.75 -1.51; In 0.42 2.15 0.98; O -0.65 0.06 -2.56; O 1.78 -1.67 -1.07; O 1.56 -1.75 1.69; Zn 1.19 0.68 -2.56; Ga -0.24 -2.39 1.74; O -1.55 2.64 -0.12; O 2.07 1.26 1.91; In -2.06 1.41 -1.84; In -2.88 -1.34 0.55; O -0.88 1.84 2.65; O 0.04 -3.39 -0.12; O -3.32 0.18 -0.84", "imaginary_wavenumber_cm⁻¹": 1043}, "end": {"hydrogen_is": "a hydroxyl", "hydrogen": [{"nearest_O_Å": 0.975, "next_O_Å": 2.06, "between_those_O_Å": 3.03, "nearest_O's_metals": "Ga at 2.08 Å (6 O), In at 2.19 Å (6 O), In at 2.37 Å (6 O)", "Bader_charge_e": 0.58}]}, "end_over_the_start_eV": {"r²SCAN": 0.62, "HSE06": 0.58, "DD-PBE0": 0.58, "HISS": 0.59, "HSE06, relaxed": 0.6}, "barrier_eV": {"r²SCAN": 1.19, "HSE06": 1.18, "DD-PBE0": 1.2, "HISS": 1.29, "HSE06, relaxed": 1.19}, "barrier's_range_across_methods": {"eV": 0.11, "percent_of_their_mean": 9}, "zero-point_change_eV": -0.13, "rates": {"100 °C": {"prefactor_THz": 1700.0, "log10_of_the_rate_per_second": {"r²SCAN": -0.8, "HSE06": -0.7, "DD-PBE0": -1.0, "HISS": -2.2, "HSE06, relaxed": -0.8}, "range_in_decades": 1.5, "H's_rate_over_D's": 5.2}, "250 °C": {"prefactor_THz": 430.0, "log10_of_the_rate_per_second": {"r²SCAN": 3.2, "HSE06": 3.3, "DD-PBE0": 3.1, "HISS": 2.2, "HSE06, relaxed": 3.2}, "range_in_decades": 1.1, "H's_rate_over_D's": 3.1}, "400 °C": {"prefactor_THz": 220.0, "log10_of_the_rate_per_second": {"r²SCAN": 5.5, "HSE06": 5.5, "DD-PBE0": 5.4, "HISS": 4.7, "HSE06, relaxed": 5.5}, "range_in_decades": 0.9, "H's_rate_over_D's": 2.4}}}, {"hop": "the proton moves to another O", "saddles_on_the_way": 2, "H_moves_Å": [2.49], "film's_change": {"furthest_move": "O by 1.43 Å", "move_over_0.5_Å": "5 O, 1 In and 2 Zn", "bonds_broken": "2 In–O, 1 Ga–O and 2 Zn–O", "bonds_made": "4 In–O, 1 Ga–O and 1 Zn–O"}, "saddle": {"its_unstable_mode_moves_most": "H", "hydrogen": [{"nearest_O_Å": 1.156, "next_O_Å": 1.26, "between_those_O_Å": 2.35, "nearest_O's_metals": "Zn at 2.04 Å (5 O), Zn at 2.05 Å (4 O), In at 2.10 Å (5 O)", "Bader_charge_e": 0.61}], "atoms_within_3.5_Å_of_the_moving_H_xyz": "H 0.00 0.00 0.00; O -0.36 -0.30 -1.06; O 0.05 -0.12 1.26; Zn 0.42 -2.03 -0.31; In -2.22 -0.38 -0.10; In 2.05 0.61 1.40; O 2.22 -1.57 0.25; In -0.62 -1.69 2.54; O 2.66 1.71 -0.31; Zn -0.60 -0.67 -3.06; O -0.43 -3.27 1.08", "imaginary_wavenumber_cm⁻¹": 889}, "end": {"hydrogen_is": "a hydroxyl", "hydrogen": [{"nearest_O_Å": 0.997, "next_O_Å": 1.58, "between_those_O_Å": 2.53, "nearest_O's_metals": "In at 2.13 Å (6 O), In at 2.16 Å (5 O)", "Bader_charge_e": 0.61}]}, "end_over_the_start_eV": {"r²SCAN": 1.2, "HSE06": 1.16, "DD-PBE0": 1.15, "HISS": 1.16, "HSE06, relaxed": 1.17}, "barrier_eV": {"r²SCAN": 1.42, "HSE06": 1.41, "DD-PBE0": 1.41, "HISS": 1.46, "HSE06, relaxed": 1.42}, "barrier's_range_across_methods": {"eV": 0.05, "percent_of_their_mean": 3}, "zero-point_change_eV": -0.12, "rates": {"100 °C": {"prefactor_THz": 1400.0, "log10_of_the_rate_per_second": {"r²SCAN": -4.1, "HSE06": -3.9, "DD-PBE0": -3.9, "HISS": -4.5, "HSE06, relaxed": -4.0}, "range_in_decades": 0.7, "H's_rate_over_D's": 4.1}, "250 °C": {"prefactor_THz": 500.0, "log10_of_the_rate_per_second": {"r²SCAN": 1.0, "HSE06": 1.1, "DD-PBE0": 1.1, "HISS": 0.7, "HSE06, relaxed": 1.1}, "range_in_decades": 0.5, "H's_rate_over_D's": 2.8}, "400 °C": {"prefactor_THz": 300.0, "log10_of_the_rate_per_second": {"r²SCAN": 3.8, "HSE06": 3.9, "DD-PBE0": 3.9, "HISS": 3.6, "HSE06, relaxed": 3.9}, "range_in_decades": 0.4, "H's_rate_over_D's": 2.3}}}]}, {"charge": "−1", "start": {"hydrogen_is": "H on metal", "hydrogen": [{"nearest_O_Å": 2.676, "its_metals": "Ga at 1.58 Å (4 O)", "Bader_charge_e": -0.43}]}, "search": "41 relaxations at neighbouring places, 27 NEBs and 24 saddles", "ionising": "It can give electrons to the conduction band, as it becomes a hydroxyl. In r²SCAN the lowest such way found has its top 1.77 eV over the start. That is only an upper bound, and has no rate, since the band lies well over its true edge at this k-point.", "hops": [{"hop": "H moves among the metals", "saddles_on_the_way": 1, "H_moves_Å": [3.18], "film's_change": {"furthest_move": "O by 2.29 Å", "move_over_0.5_Å": "2 O, 1 In and 1 Zn", "bonds_broken": "4 In–O and 1 Zn–O", "bonds_made": "1 In–O and 2 Zn–O"}, "saddle": {"its_unstable_mode_moves_most": "H", "hydrogen": [{"nearest_O_Å": 2.617, "its_metals": "In at 1.76 Å (3 O)", "Bader_charge_e": -0.36}], "atoms_within_3.5_Å_of_the_moving_H_xyz": "H 0.00 0.00 0.00; In -0.84 -1.54 0.09; Ga -1.33 1.14 1.78; O 1.55 1.79 -1.11; O -2.63 0.38 0.73; Zn 0.37 2.86 -0.04; O 0.18 2.22 1.88; O 0.79 -2.75 0.58; Ga 0.77 1.26 -2.64; In -2.57 0.93 -1.32; O -1.52 2.64 -0.66; O -2.60 -1.34 -1.11; O -1.07 0.70 -2.89; O 2.35 -0.24 2.46; O -1.98 -2.21 1.74", "imaginary_wavenumber_cm⁻¹": 86}, "end": {"hydrogen_is": "H on metal", "hydrogen": [{"nearest_O_Å": 2.466, "its_metals": "In at 1.75 Å (4 O), Zn at 2.20 Å (4 O)", "Bader_charge_e": -0.38}]}, "end_over_the_start_eV": {"r²SCAN": 0.45, "HSE06": 0.4, "DD-PBE0": 0.42, "HISS": 0.5, "HSE06, relaxed": 0.39}, "barrier_eV": {"r²SCAN": 0.73, "HSE06": 0.69, "DD-PBE0": 0.7, "HISS": 0.75}, "barrier's_range_across_methods": {"eV": 0.07, "percent_of_their_mean": 9}, "repeats": [{"method": "Exact exchange with RPA correlation in our DFT code, on r²SCAN's orbitals, with a screening cutoff of 200 eV and at the same k-point and structures. The program warns of so coarse a mesh, but in one InGaZnO₄ cell a 2×2×2 one moved a level and two barriers by under 0.01 eV (about 1% of a barrier).", "barrier_eV": 0.74}, {"method": "r²SCAN in VASP 6.6.1, with its usual PAW potentials (In_d, Ga_d, Zn, O and H), at 600 eV and at the same k-point and structures. Where a filled level lies within 0.5 eV of the conduction edge, the lower of a singlet and a triplet is taken. A charged cell's PBEsol start warns of BRMIX, as it begins from neutral atoms.", "barrier_eV": 0.73}], "zero-point_change_eV": -0.06, "rates": {"100 °C": {"prefactor_THz": 270.0, "log10_of_the_rate_per_second": {"r²SCAN": 4.6, "HSE06": 5.2, "DD-PBE0": 5.0, "HISS": 4.3}, "range_in_decades": 0.9, "H's_rate_over_D's": 1.3}, "250 °C": {"prefactor_THz": 230.0, "log10_of_the_rate_per_second": {"r²SCAN": 7.3, "HSE06": 7.7, "DD-PBE0": 7.6, "HISS": 7.1}, "range_in_decades": 0.6, "H's_rate_over_D's": 1.2}, "400 °C": {"prefactor_THz": 210.0, "log10_of_the_rate_per_second": {"r²SCAN": 8.9, "HSE06": 9.2, "DD-PBE0": 9.1, "HISS": 8.7}, "range_in_decades": 0.5, "H's_rate_over_D's": 1.2}}, "notes": ["At the saddle, a run in relaxed HSE06 failed."]}, {"hop": "from H on metal to a hydroxyl", "saddles_on_the_way": 5, "H_moves_Å": [1.15], "film's_change": {"furthest_move": "In by 2.82 Å", "move_over_0.5_Å": "1 In, 3 O and 1 Zn", "bonds_broken": "5 In–O, 3 Ga–O and 1 Zn–O", "bonds_made": "2 In–O and 2 Zn–O"}, "saddle": {"its_unstable_mode_moves_most": "H", "hydrogen": [{"nearest_O_Å": 1.424, "next_O_Å": 2.6, "between_those_O_Å": 2.47, "nearest_O's_metals": "Ga at 1.81 Å (4 O), In at 2.17 Å (6 O), In at 2.20 Å (5 O)", "its_metals": "In at 1.84 Å (4 O)", "Bader_charge_e": 0.05}], "atoms_within_3.5_Å_of_the_moving_H_xyz": "H 0.00 0.00 0.00; O -1.21 0.43 0.62; In 1.66 -0.38 -0.71; Ga -0.37 1.34 1.93; In -1.72 1.22 -1.37; O -2.07 -0.86 -1.31; In -2.60 -1.23 0.67; O 1.80 -2.22 0.77; O 2.20 2.01 -1.09; O -1.18 -2.17 2.00; O -0.78 3.00 -0.73; O -0.23 1.13 -2.98; O 1.08 2.47 1.86; Zn 1.09 3.21 -0.03; O -0.38 0.35 3.46", "imaginary_wavenumber_cm⁻¹": 710}, "end": {"hydrogen_is": "a hydroxyl", "hydrogen": [{"nearest_O_Å": 0.986, "next_O_Å": 2.25, "between_those_O_Å": 2.44, "nearest_O's_metals": "Ga at 1.84 Å (4 O), In at 2.30 Å (6 O), In at 2.33 Å (5 O)", "Bader_charge_e": 0.54}], "trapped_electrons": {"of_the_highest_filled_level": "In with 3 O has 30% (and gains 0.98 e)"}}, "end_over_the_start_eV": {"r²SCAN": 0.51, "HSE06": 0.44, "DD-PBE0": 0.49, "HISS": 0.65, "HSE06, relaxed": 0.43}, "barrier_eV": {"r²SCAN": 1.01, "HSE06": 1.03, "DD-PBE0": 1.07, "HISS": 1.22, "HSE06, relaxed": 1.03}, "barrier's_range_across_methods": {"eV": 0.21, "percent_of_their_mean": 19}, "zero-point_change_eV": -0.08, "rates": {"100 °C": {"prefactor_THz": 1900.0, "log10_of_the_rate_per_second": {"r²SCAN": 1.7, "HSE06": 1.4, "DD-PBE0": 0.8, "HISS": -1.2, "HSE06, relaxed": 1.4}, "range_in_decades": 2.8, "H's_rate_over_D's": 2.2}, "250 °C": {"prefactor_THz": 1100.0, "log10_of_the_rate_per_second": {"r²SCAN": 5.3, "HSE06": 5.2, "DD-PBE0": 4.7, "HISS": 3.3, "HSE06, relaxed": 5.1}, "range_in_decades": 2.0, "H's_rate_over_D's": 1.7}, "400 °C": {"prefactor_THz": 880.0, "log10_of_the_rate_per_second": {"r²SCAN": 7.4, "HSE06": 7.3, "DD-PBE0": 6.9, "HISS": 5.8, "HSE06, relaxed": 7.2}, "range_in_decades": 1.6, "H's_rate_over_D's": 1.5}}, "notes": ["At the end, in r²SCAN, the highest filled level lies over the conduction edge or within 0.3 eV of it, so in a larger cell the band may take its electrons."]}]}], "note_on_the_runs": "A run of rough relaxations has up to four, with the time of all and the steps of the longest.", "run_times": ["rough r²SCAN relaxations of a search, in our DFT code, 17 runs (169 atoms): 87 to 633 s each on 8 vCPUs (AMD EPYC).", "rough r²SCAN bands, with their saddles and descents, in our DFT code, 41 runs (169 atoms): 97 to 1,975 s each on 8 vCPUs (AMD EPYC).", "r²SCAN saddle search and single point, in our DFT code, 6 runs (169 atoms): 256 to 453 s each on 8 vCPUs (AMD EPYC, Intel Xeon).", "single points in HSE06, DD-PBE0, HISS, with the search for lower states, in our DFT code, 10 runs (169 atoms): 37 to 52 s each on one H200.", "HSE06 saddle search and single point, in our DFT code, 4 runs (169 atoms): 27 to 29 s each on one H200.", "r²SCAN relaxation and single point, in our DFT code, 5 runs (169 atoms): 173 to 299 s each on 8 vCPUs (AMD EPYC).", "HSE06 relaxation and single point, in our DFT code, 5 runs (169 atoms): 22 to 29 s each on one H200.", "the whole cell's rough r²SCAN force constants, by finite differences, in our DFT code (169 atoms): 200 s on one H100.", "the whole cell's rough r²SCAN force constants, by finite differences, in our DFT code, 6 runs (169 atoms): 165 to 204 s each on one H200.", "single point with r²SCAN, then the RPA, in our DFT code, 4 runs (169 atoms): 83 to 86 s each on one H200."]}